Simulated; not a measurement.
{"formula": "Sc2FeAg", "space_group": "P4/mmm", "property": "magnetic moments under pressure", "method": {"name": "r²SCAN, from cells of slightly less and more volume with the shape and atoms relaxed, at 0 K", "program": "dft", "known_error": "In our tests of r²SCAN on three strongly magnetic metals, the net moment's fall with pressure was within 12% of the measured one in two of them, but three times too small in YFe₂, and in 29 crystals whose d ln m/d ln V was 1 or more, another meta-GGA found no magnetic order in half, and typically differed by a factor of two in the rest."}, "notes": ["The remaining notes are on the crystal's structure and ground state.", "r²SCAN puts the magnetic metals Cr, Fe and Co too low in energy beside many of their compounds, so one that has been made can seem unstable, most of all where that element is among its competing phases.", "r²SCAN can give a metal moments that are too large, or that the real one lacks, and can choose the wrong order."], "structure": {"cell": {"a": 3.235, "c": 6.927}, "sites": [["Sc", "2g", 0, 0, 0.2232], ["Fe", "1c", 0.5, 0.5, 0], ["Ag", "1d", 0.5, 0.5, 0.5]], "relaxed_in": "r²SCAN", "starting_structure": "a calculated one from the Alexandria database"}, "values": {"log_moment_slope_with_log_volume": 1.91, "hydrostatic_bulk_modulus_GPa": 75.9}, "ground_state": {"method": "r²SCAN", "program": "dft", "energy_above_hull_meV_per_atom": 76, "magnetic_order": "ferromagnetic"}, "notes_on_the_results": {"notes": ["With 2% less and more volume (steps of 0.02 in ln V), and the shape and atoms relaxed, in the same magnetic order, the pressure changes by +1.57 and −1.46 GPa, which is a bulk modulus of 75.9 GPa. Each 1% of volume changes a by 0.28% and c by 0.44%.", "The integral of the spin density's size, which is 0.88 μB per atom, changes by −4.06% when squeezed and by +3.58% when stretched, so d ln m/d ln V is 1.91. The net moment changes by −0.070 and +0.069 μB per formula unit."]}, "run_times": {"this_property": ["r²SCAN relaxation in a fixed cell, 7 runs (4 atoms, 2,890 k-points, spin-polarised): from 9 s (1 step) to 15 s (3 steps) on 16 vCPUs (AMD EPYC), summing to 89 s."]}}